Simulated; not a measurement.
{"formula": "SbOF", "space_group": "Pnma", "property": "relaxed structure and formation energy", "method": {"name": "r²SCAN+rVV10", "program": "our DFT code", "known_error": "On layered crystals in our tests, it missed measured formation enthalpies by 0.08 eV per atom and volumes by 1.9% on average; but in 131 F-rich crystals, r²SCAN+rVV10, mostly without a U, made every volume smaller than the measured one, by 6% on average. Its competing phases and elements may have used any of our builds. Put on one zero, their energies agreed within 0.13 meV per atom in nine of ten, but about one magnetic run in fifty ended in another state."}, "notes": ["The values with spin–orbit coupling rest on a further run, with no atom moved. All the others leave it out. In our tests on six compounds, our DFT code and VASP differed by 0.01 eV per atom on average in the coupling's effect on the formation energy.", "The hull is built from a list of measured and predicted phases of these elements, in the same method. Most of those were relaxed by a learned potential and then loosely by DFT, which in a few left the potential's cell as it was.", "A crystal with this formula and space group has been made, but this one began from another, predicted structure, and needn't have the same arrangement of atoms.", "The formation energy is relative to rhombohedral Sb, O₂ molecules and F₂ molecules.", "The gap in r²SCAN+rVV10 is typically 20 to 30% too narrow, by our tests."], "values": {"formation_energy_eV_per_atom": -1.887, "energy_above_hull_meV_per_atom": 57, "cohesive_energy_eV_per_atom": 4.06, "band_gap_eV": 3.33, "gap_is_direct": true, "least_direct_gap_eV": 3.33, "density_g_per_cm3": 6.03, "volume_Å3_per_atom": 14.39, "magnetic_order": "none", "formation_energy_with_spin_orbit_eV_per_atom": -1.873, "band_gap_with_spin_orbit_eV": 3.27, "least_direct_gap_with_spin_orbit_eV": 3.27, "dimensions_of_bonding": 2, "is_polar": false, "nearest_neighbours_Å": {"Sb–O": 2.0, "Sb–F": 2.27}, "neighbours": {"Sb": "4 O (1 at 2.00, 2 at 2.20 and 1 at 2.80 Å) and 2 F at 2.27 Å", "O": "4 Sb (1 at 2.00, 2 at 2.20 and 1 at 2.80 Å)", "F": "2 Sb at 2.27 Å (102° apart)"}, "shortest_distances_of_other_pairs_Å": {"Sb–Sb": 3.52}, "lowest_mixture_of_other_formulas": [{"formula": "Sb3O2F5", "space_group": "P2/c", "share_of_atoms": 0.667, "formation_energy_eV_per_atom": -2.178, "structure_is_from": "the Materials Project"}, {"formula": "Sb2O3", "space_group": "Pccn", "share_of_atoms": 0.333, "formation_energy_eV_per_atom": -1.449, "structure_is_from": "the Materials Project"}], "energy_above_that_mixture_meV_per_atom": 48}, "measured": ["Measured: volume 16.62 Å³/atom (diffraction)."], "structure": {"cell": {"a": 12.062, "b": 3.518, "c": 4.068}, "sites": [["Sb", "4c", 0.1474, 0.25, 0.2116], ["O", "4c", 0.251, 0.25, 0.595], ["F", "4c", 0.4125, 0.25, 1.0154]], "relaxed_in": "r²SCAN+rVV10", "before_relaxation": {"source": "a calculated one from the Materials Project", "space_group": "Pnma", "cell": {"a": 12.577, "b": 3.573, "c": 4.349}, "sites": [["Sb", "4c", 0.152, 0.25, 0.1697], ["O", "4c", 0.2517, 0.25, 0.5311], ["F", "4c", 0.4114, 0.25, 0.931]]}}, "notes_on_the_results": {"notes": ["DFT reaches this structure both by itself and after a learned potential has taken the relaxation's first steps. No distortion of lower symmetry was looked for, except any that an order of spins or orbitals brings, so the crystal may be unstable against one.", "Through its 4 O and 2 F, Sb shares edges with 6 Sb, and corners with 2 Sb (Sb–O–Sb 115°).", "The strongest bonds, judged by their lengths, form layers, and the shortest contact between those is F–F at 2.75 Å.", "The crystal lies 57 meV per atom above another structure of this formula, a measured one (COD 1528321) in space group Pnma too, whose strongest bonds, judged by their lengths, form chains. That structure has a formation energy of −1.944 eV per atom and 16.1 Å³ per atom, and is listed with 12 atoms in its primitive cell. On its own mesh of k-points, that structure's gap is 3.6 eV in r²SCAN+rVV10.", "The Sb₂O₃ in the mixture lies 4 meV per atom below its usual form, which is in space group Fd-3m (COD 9007609).", "No moments survive from a start with parallel spins.", "The band gap is direct, at Γ."]}, "run_times": {"relaxation_and_ground_state": ["The learned potential PET-MAD, first guess at the structure, which DFT may not use (12 atoms): 15 s on 4 vCPUs (AMD EPYC).", "Our DFT code, r²SCAN+rVV10 single point, 3 runs (12 atoms): from 7 s (40 k-points) to 12 s (48 k-points, spin-polarised) on 4 vCPUs (AMD EPYC), summing to 30 s.", "Our DFT code, r²SCAN+rVV10 relaxation, 3 runs (12 atoms): from 9 s (40 k-points, 4 steps) to 17 s (48 k-points, 10 steps) on 4 vCPUs (AMD EPYC), summing to 38 s.", "Our DFT code, r²SCAN+rVV10 relaxation (12 atoms, 224 k-points, 2 steps): 9 s on 16 vCPUs (AMD EPYC).", "Our DFT code, r²SCAN+rVV10 single point with band energies (12 atoms, 48 k-points, bands at 96 k-points): 7 s on 16 vCPUs (AMD EPYC).", "Our DFT code, r²SCAN+rVV10 single point with band energies (12 atoms, 48 k-points, bands at 4 k-points): 7 s on 4 vCPUs (AMD EPYC).", "Our DFT code, r²SCAN+rVV10+SOC single point with band energies (12 atoms, 40 k-points, bands at 12 k-points): 8 s on 16 vCPUs (AMD EPYC).", "Together these used 12 vCPU-minutes."]}}